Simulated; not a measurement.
{"molecule": "IrBr(CO)", "what": "How bromo(carbonyl)iridium ionises, takes up an electron and breaks into ions, in the gas", "formula": "CBrIrO", "ligands": {"CO": "carbonyl"}, "about": "Each species is calculated as one molecule in vacuum, in its lowest form found. Molecules are chosen to fill series, and some have never been made.", "series": ["The ions of MBr(CO), in the gas", "The ions of Ir(CO)X, in the gas", "The ions of IrBr(CO)ₙ, in the gas", "Ions by the loss of Br from MBr(CO), in the gas", "Ions by the loss of X from Ir(CO)X, in the gas", "Ions by the loss of Br from IrBr(CO)ₙ, in the gas", "Ions by the loss of CO from MBr(CO), in the gas", "Ions by the loss of CO from Ir(CO)X, in the gas", "Ions by the loss of CO from IrBr(CO)ₙ, in the gas"], "method": {"program": "PySCF 2.15.1, with density fitting. Our own code converges most of its orbitals, by direct minimisation, moves the atoms, and does some of its sums in a faster order.", "structures": "Relaxed in ωB97X-D3(BJ) and def2-TZVP (def2-SVP on C and H past 12 atoms), with core potentials beyond Kr, and with diffuse s and p functions for an anion. Differences of its forces gave the harmonic vibrations. Hirshfeld's charges and spins rest on spherical, spin-restricted Hartree–Fock atoms in their ground configurations, with fractional fillings.", "search": "A neutral's shapes, conformers and spins were searched with the learned potential OrbMol-v2, and then with DFT. Each ion was relaxed in its likely spins, first in def2-SVP, from the neutral's structure, from forms that the potential proposed and, with up to 8 atoms, from stretched and bent ones. It's the lowest form that any start reached, even if its bonds changed. Other isomers weren't searched for, and may lie lower.", "energies": "Differences of single points on those structures, with all electrons and scalar relativity (X2C), in x2c-TZVPPall with diffuse s, p and d functions (on H, x2c-TZVPall with a diffuse s). Each electronic state is the lowest found in ωB97X-D3(BJ), and the other methods start from it. Open shells are unrestricted, and so is a singlet where that was found to lower it. The main method is ωB97M-V, whose VV10 term is added after convergence, and B2GP-PLYP is a double hybrid. Each species has the spin that is lowest in ωB97M-V, unless all three other functionals put another lower. PBE0, and r²SCAN more so, tend to spread a hole or an extra electron too widely, which makes such ions too stable. An anion counts only if it holds its electron, in ωB97M-V and at its own structure, since the energy of one that doesn't depends on the basis.", "CCSD(T)": "On BHandHLYP's determinant of the same state, in x2c-QZVPPall with diffuse s to f functions (on H, x2c-TZVPPall with diffuse s and p). The empty orbitals are cut to the natural ones with fillings over about 10⁻⁴, and MP2 adds the rest. The valence is correlated, with the outer core of groups 1 to 12 and the filled d shell of groups 13 and 14. It isn't extrapolated to a complete basis.", "shared_terms": "Every method's value includes the same spin–orbit shift, from two-component X2C with Boettger's screening, in a split-valence basis, with 30% exact and 70% non-collinear Slater exchange, whose spin part is scaled where a transition metal's spin would otherwise change. In tests that scaling itself lowered a state by up to 0.14 eV (2% of an ionisation energy), and which states had it isn't recorded. The shift can also miss much of a degenerate level's lowering, which matters most in small radicals of heavy metals. Adiabatic values and thresholds are for 0 K, with the same unscaled zero-point energies. Vertical ones have none. An affinity is positive where the anion lies below the neutral.", "neutrals_whose_search_was_refined_in_PBE0-D3(BJ)_in_dft": ["IrBr", "CO"]}, "checks_against_measurements": ["On 24 measured vertical ionisation energies of transition metals' compounds (d⁰ and d¹⁰ halides and oxides, metallocenes and two carbonyls), ωB97M-V is off by a mean of 0.22 eV (2.3%), which passes the limit of 5% that was set beforehand, as do its trends. It had no case like this one, so this counts as unchecked.", "On 23 measured adiabatic ionisation energies of transition metals' compounds (small oxides, carbonyls, Cp compounds and three monofluorides), ωB97M-V is off by a mean of 0.22 eV (2.9%), which passes the limit of 5% that was set beforehand, as do its trends. It had no case like this one, so this counts as unchecked.", "On 36 measured adiabatic electron affinities of transition metals' compounds (mostly oxides and carbonyls, with only two halides), ωB97M-V is off by a mean of 0.20 eV (9.8%), which passes the limit of 12% that was set beforehand, as do its trends. It had no case like this one, so this counts as unchecked.", "On 14 measured vertical detachment energies (two thirds of them of metal halides' closed-shell anions), ωB97M-V is off by a mean of 0.13 eV (2.7%), but that is too few to judge. It gave no value for 1 more. Its mean signed error is -2.0%, and its largest is 0.22 eV. Its differences between related molecules are 17% off, and 5 of the 5 that are clearly not zero have the right sign. The other methods' mean errors are PBE0-D3(BJ) 11.1% on 14, r²SCAN-D4 15.0% on 14, B2GP-PLYP-D3(BJ) 5.4% on 14, CCSD(T) 1.2% on 14.", "On 16 measured thresholds of dissociative ionisation (of halomethanes, three hydrides and three carbonyls), ωB97M-V is off by a mean of 0.25 eV (2.1%), which passes the limit of 3% that was set beforehand, as do its trends. It had no case like this one, so this counts as unchecked.", "Vertical affinities and the other thresholds have no check of their own."], "check_of_the_search": "120 of these molecules, of up to 25 atoms, were drawn at random and calculated again from other starts, with twice the search. Of 63 main-group ones, 59 kept their ionisation energies and adiabatic affinity within 0.05 eV (about 0.5% of an ionisation energy), and in 1 a value changed by over 0.2 eV or only one search found the ion. Of 57 with a transition metal, 54 kept their ionisation energies and adiabatic affinity within 0.05 eV (about 0.5% of an ionisation energy), and in none a value changed by over 0.2 eV or only one search found the ion.", "check_in_a_second_code": "Psi4 1.11 repeated ωB97M-V's single points for 56 small molecules drawn at random, from its own first guess and with no search for the electronic state. Of 99 adiabatic ionisation energies and affinities, 88 agree within 0.02 eV (about 0.2% of an ionisation energy, or 1% of an affinity), and 9 differ by over 0.1 eV. In 8 of those Psi4's total energies are the higher, as they would be if it stopped in a higher state. The median difference is 0.3 meV. ", "doubts": ["Some of these results are doubtful; see the notes after them."], "ionisation": {"vertical_ionisation_energy": {"eV": {"ωB97M-V": 9.35, "PBE0-D3(BJ)": 9.32, "r²SCAN-D4": 9.31, "B2GP-PLYP-D3(BJ)": 9.4, "CCSD(T)": 9.41}, "agreement": "They agree on its sign, and span 0.10 eV (1% of ωB97M-V's).", "of_which_eV": {"spin–orbit": -0.2}}, "adiabatic_ionisation_energy": {"eV": {"ωB97M-V": 9.04, "PBE0-D3(BJ)": 9.0, "r²SCAN-D4": 8.91, "B2GP-PLYP-D3(BJ)": 8.97, "CCSD(T)": 8.96}, "agreement": "They agree on its sign, and span 0.13 eV (1% of ωB97M-V's).", "of_which_eV": {"zero-point": 0.02, "spin–orbit": 0.13}}, "the_ion's_relaxation_from_the_neutral's_structure_in_ωB97M-V_eV": -0.66, "the_orbital_that_is_emptied_in_ωB97M-V": {"percent_on": {"Br 4p": 69, "Ir 5d": 22, "O 2p": 4}, "rms_radius_Å": 2.0, "without_that_electron_it_is_a": "quartet"}}, "attachment": {"vertical_electron_affinity": {"eV": {"ωB97M-V": 3.05, "PBE0-D3(BJ)": 3.04, "r²SCAN-D4": 3.11, "B2GP-PLYP-D3(BJ)": 3.33, "CCSD(T)": 3.27}, "agreement": "They agree on its sign, and span 0.29 eV (10% of ωB97M-V's).", "of_which_eV": {"spin–orbit": -0.07}}, "adiabatic_electron_affinity": {"eV": {"ωB97M-V": 3.19, "PBE0-D3(BJ)": 3.2, "r²SCAN-D4": 3.3, "B2GP-PLYP-D3(BJ)": 3.51, "CCSD(T)": 3.43}, "agreement": "They agree on its sign, and span 0.32 eV (10% of ωB97M-V's).", "of_which_eV": {"zero-point": -0.01, "spin–orbit": -0.05}}, "anion's_vertical_detachment_energy": {"eV": {"ωB97M-V": 3.33, "PBE0-D3(BJ)": 3.3, "r²SCAN-D4": 3.36, "B2GP-PLYP-D3(BJ)": 3.58, "CCSD(T)": 3.52}, "agreement": "They agree on its sign, and span 0.28 eV (8% of ωB97M-V's).", "of_which_eV": {"spin–orbit": -0.06}}, "the_ion's_relaxation_from_the_neutral's_structure_in_ωB97M-V_eV": -0.13, "the_extra_electron's_orbital_in_the_relaxed_anion_in_ωB97M-V": {"percent_on": {"Ir 5d": 49, "Ir 6s": 47}, "rms_radius_Å": 1.6, "without_that_electron_it_is_a": "triplet"}}, "breaking": {"a_threshold_is": "The least energy that an electron has to bring, for two parts at rest in their lowest forms. An ion can appear later than that, since no barrier or rate of breaking is calculated, and attachment happens only at the molecule's resonances, which aren't calculated either. A negative threshold means that the step gives out energy. To break a bond into neutrals or an ion pair, an electron usually has to excite the molecule first, which can take several eV more than the energy given. Only the breaks that are listed were calculated, and another, such as one within a ligand or the loss of H2 or HX, may need less.", "breaks": [{"parts": [{"species": "Ir(CO)", "name": "carbonyliridium", "spins": {"Ir(CO)": "doublet", "Ir(CO)⁺": "triplet", "Ir(CO)⁻": "singlet"}, "in_ωB97M-V_eV": {"adiabatic ionisation energy": 8.41, "adiabatic electron affinity": 0.89}}, {"species": "Br", "name": "bromine atom", "spins": {"Br": "doublet", "Br⁺": "triplet", "Br⁻": "singlet"}, "in_ωB97M-V_eV": {"adiabatic ionisation energy": 11.71, "adiabatic electron affinity": 3.23}}], "thresholds": [{"bond dissociation energy at 0 K": "IrBr(CO) → Ir(CO) + Br", "eV": {"ωB97M-V": 2.89, "PBE0-D3(BJ)": 2.98, "r²SCAN-D4": 3.0, "B2GP-PLYP-D3(BJ)": 2.76, "CCSD(T)": 2.76}, "agreement": "They agree on its sign, and span 0.24 eV (8% of ωB97M-V's).", "of_which_eV": {"zero-point": -0.02, "spin–orbit": -0.08}}, {"dissociative ionisation": "e⁻ + IrBr(CO) → Ir(CO)⁺ + Br + 2 e⁻", "eV": {"ωB97M-V": 11.3, "PBE0-D3(BJ)": 11.55, "r²SCAN-D4": 11.73, "B2GP-PLYP-D3(BJ)": 11.52, "CCSD(T)": 11.44}, "agreement": "They agree on its sign, and span 0.43 eV (4% of ωB97M-V's).", "of_which_eV": {"zero-point": -0.02, "spin–orbit": -0.11}, "dissociation_energy_of_IrBr(CO)⁺_into_these_in_ωB97M-V_eV": 2.26}, {"dissociative ionisation": "e⁻ + IrBr(CO) → Ir(CO) + Br⁺ + 2 e⁻", "eV": {"ωB97M-V": 14.6, "PBE0-D3(BJ)": 14.73, "r²SCAN-D4": 14.81, "B2GP-PLYP-D3(BJ)": 14.43, "CCSD(T)": 14.43}, "agreement": "They agree on its sign, and span 0.38 eV (3% of ωB97M-V's).", "of_which_eV": {"zero-point": -0.02, "spin–orbit": -0.13}, "dissociation_energy_of_IrBr(CO)⁺_into_these_in_ωB97M-V_eV": 5.56}, {"dissociative attachment": "e⁻ + IrBr(CO) → Ir(CO)⁻ + Br", "eV": {"ωB97M-V": 2.0, "PBE0-D3(BJ)": 1.8, "r²SCAN-D4": 1.72, "B2GP-PLYP-D3(BJ)": 1.28, "CCSD(T)": 1.32}, "agreement": "They agree on its sign, and span 0.72 eV (36% of ωB97M-V's).", "of_which_eV": {"zero-point": -0.02, "spin–orbit": 0.28}, "dissociation_energy_of_IrBr(CO)⁻_into_these_in_ωB97M-V_eV": 5.19}, {"dissociative attachment": "e⁻ + IrBr(CO) → Ir(CO) + Br⁻", "eV": {"ωB97M-V": -0.34, "PBE0-D3(BJ)": -0.28, "r²SCAN-D4": -0.33, "B2GP-PLYP-D3(BJ)": -0.47, "CCSD(T)": -0.5}, "agreement": "They agree on its sign, and span 0.22 eV (65% of ωB97M-V's).", "of_which_eV": {"zero-point": -0.02, "spin–orbit": 0.08}, "dissociation_energy_of_IrBr(CO)⁻_into_these_in_ωB97M-V_eV": 2.85}, {"ion pair": "e⁻ + IrBr(CO) → Ir(CO)⁺ + Br⁻ + e⁻", "eV": {"ωB97M-V": 8.07, "PBE0-D3(BJ)": 8.29, "r²SCAN-D4": 8.4, "B2GP-PLYP-D3(BJ)": 8.28, "CCSD(T)": 8.18}, "agreement": "They agree on its sign, and span 0.33 eV (4% of ωB97M-V's).", "of_which_eV": {"zero-point": -0.02, "spin–orbit": 0.05}}]}, {"parts": [{"species": "IrBr", "name": "iridium monobromide", "spins": {"IrBr": "triplet", "IrBr⁺": "quartet", "IrBr⁻": "quartet"}, "in_ωB97M-V_eV": {"adiabatic ionisation energy": 8.9, "adiabatic electron affinity": 1.83}}, {"species": "CO", "name": "carbon monoxide", "spins": {"CO": "singlet", "CO⁺": "doublet"}, "in_ωB97M-V_eV": {"adiabatic ionisation energy": 14.21}, "notes": ["No form of CO⁻ was found that holds its electron and lies less than 1 eV above CO, in ωB97X-D3(BJ) and without zero-point energy."]}], "thresholds": [{"bond dissociation energy at 0 K": "IrBr(CO) → IrBr + CO", "eV": {"ωB97M-V": 2.33, "PBE0-D3(BJ)": 2.78, "r²SCAN-D4": 2.9, "B2GP-PLYP-D3(BJ)": 2.66, "CCSD(T)": 2.48}, "agreement": "They agree on its sign, and span 0.57 eV (24% of ωB97M-V's).", "of_which_eV": {"zero-point": -0.08, "spin–orbit": -0.19}}, {"dissociative ionisation": "e⁻ + IrBr(CO) → IrBr⁺ + CO + 2 e⁻", "eV": {"ωB97M-V": 11.23, "PBE0-D3(BJ)": 11.58, "r²SCAN-D4": 11.68, "B2GP-PLYP-D3(BJ)": 11.51, "CCSD(T)": 11.29}, "agreement": "They agree on its sign, and span 0.45 eV (4% of ωB97M-V's).", "of_which_eV": {"zero-point": -0.08, "spin–orbit": -0.1}, "dissociation_energy_of_IrBr(CO)⁺_into_these_in_ωB97M-V_eV": 2.19}, {"dissociative ionisation": "e⁻ + IrBr(CO) → IrBr + CO⁺ + 2 e⁻", "eV": {"ωB97M-V": 16.54, "PBE0-D3(BJ)": 16.75, "r²SCAN-D4": 16.73, "B2GP-PLYP-D3(BJ)": 16.69, "CCSD(T)": 16.47}, "agreement": "They agree on its sign, and span 0.28 eV (2% of ωB97M-V's).", "of_which_eV": {"zero-point": -0.08, "spin–orbit": -0.19}, "dissociation_energy_of_IrBr(CO)⁺_into_these_in_ωB97M-V_eV": 7.5}, {"dissociative attachment": "e⁻ + IrBr(CO) → IrBr⁻ + CO", "eV": {"ωB97M-V": 0.5, "PBE0-D3(BJ)": 0.86, "r²SCAN-D4": 0.87, "B2GP-PLYP-D3(BJ)": 0.73, "CCSD(T)": 0.42}, "agreement": "They agree on its sign, and span 0.45 eV (90% of ωB97M-V's).", "of_which_eV": {"zero-point": -0.09, "spin–orbit": -0.08}, "dissociation_energy_of_IrBr(CO)⁻_into_these_in_ωB97M-V_eV": 3.69}, {"ion pair": "e⁻ + IrBr(CO) → IrBr⁻ + CO⁺ + e⁻", "eV": {"ωB97M-V": 14.71, "PBE0-D3(BJ)": 14.84, "r²SCAN-D4": 14.71, "B2GP-PLYP-D3(BJ)": 14.75, "CCSD(T)": 14.42}, "agreement": "They agree on its sign, and span 0.42 eV (3% of ωB97M-V's).", "of_which_eV": {"zero-point": -0.08, "spin–orbit": -0.08}}]}], "notes": ["In ωB97M-V the lowest dissociative ionisation here is e⁻ + IrBr(CO) → IrBr⁺ + CO + 2 e⁻, at 11.23 eV. Another is lower in PBE0-D3(BJ).", "In ωB97M-V the lowest dissociative attachment here is e⁻ + IrBr(CO) → Ir(CO) + Br⁻, at -0.34 eV. It's the lowest in the other methods too."]}, "structures": [{"species": "IrBr(CO)", "spin": "triplet", "⟨S²⟩_in_ωB97M-V": 2.01, "spins_relaxed": ["singlet", "triplet"], "electronic_energies_of_other_low_spins_over_this_one_eV": {"singlet": {"ωB97M-V": 0.24, "PBE0-D3(BJ)": 0.25, "r²SCAN-D4": 0.24, "B2GP-PLYP-D3(BJ)": 0.26, "note": "This is a mixture of spins (⟨S²⟩ is 0.99 in ωB97M-V), so the pure singlet's gap may differ much. It's probably about twice as large."}}, "starts_relaxed": {"by the learned potential": 38, "by DFT": 10}, "in_ωB97X-D3(BJ)": {"parts": [{"part": "Ir", "count": 1, "Hirshfeld_charge_e": 0.3, "Hirshfeld_spin": 1.97}, {"part": "Br", "count": 1, "distances_Å": {"Ir–Br": 2.412}, "Hirshfeld_charge_e": -0.29, "Hirshfeld_spin": 0.01}, {"part": "CO", "count": 1, "distances_Å": {"Ir–C": 1.877}, "Hirshfeld_charge_e": -0.01, "Hirshfeld_spin": 0.02}], "angles_degrees": {"Br–Ir–C": [180]}, "zero_point_energy_eV": 0.239, "harmonic_wavenumbers_cm⁻¹": "35 36 260 430 431 504 2160", "atoms_Å": "Ir 0.000 0.000 0.000; Br -1.992 0.562 1.240; C 1.546 -0.437 -0.972; O 2.483 -0.703 -1.563"}}, {"species": "IrBr(CO)⁺", "spin": "doublet", "⟨S²⟩_in_ωB97M-V": 0.76, "spins_relaxed": ["doublet", "quartet"], "starts_relaxed": {"by the learned potential": 32, "by DFT": 9}, "in_ωB97X-D3(BJ)": {"parts": [{"part": "Ir", "count": 1, "Hirshfeld_charge_e": 0.56, "Hirshfeld_spin": 0.78}, {"part": "Br", "count": 1, "distances_Å": {"Ir–Br": 2.255}, "Hirshfeld_charge_e": 0.21, "Hirshfeld_spin": 0.23}, {"part": "CO", "count": 1, "distances_Å": {"Ir–C": 1.831}, "Hirshfeld_charge_e": 0.23, "Hirshfeld_spin": -0.01}], "angles_degrees": {"Br–Ir–C": [95]}, "zero_point_energy_eV": 0.256, "harmonic_wavenumbers_cm⁻¹": "95 323 431 472 538 2267", "atoms_Å": "Ir 0.000 0.000 0.000; Br 1.249 -0.488 1.813; C 0.853 1.584 -0.344; O 1.399 2.550 -0.524"}}, {"species": "IrBr(CO)⁻", "spin": "doublet", "⟨S²⟩_in_ωB97M-V": 0.76, "spins_relaxed": ["doublet", "quartet"], "starts_relaxed": {"by the learned potential": 18, "by DFT": 6}, "in_ωB97X-D3(BJ)": {"parts": [{"part": "Ir", "count": 1, "Hirshfeld_charge_e": -0.24, "Hirshfeld_spin": 1.05}, {"part": "Br", "count": 1, "distances_Å": {"Ir–Br": 2.468}, "Hirshfeld_charge_e": -0.46, "Hirshfeld_spin": 0.01}, {"part": "CO", "count": 1, "distances_Å": {"Ir–C": 1.794}, "Hirshfeld_charge_e": -0.31, "Hirshfeld_spin": -0.06}], "angles_degrees": {"Br–Ir–C": [180]}, "zero_point_energy_eV": 0.249, "harmonic_wavenumbers_cm⁻¹": "68 69 216 536 537 600 1996", "atoms_Å": "Ir 0.000 0.000 0.000; Br -1.975 0.491 1.396; C 1.435 -0.360 -1.014; O 2.369 -0.597 -1.675"}}], "notes_on_the_results": {"doubts": ["ωB97M-V is 0.68 eV from CCSD(T) for e⁻ + IrBr(CO) → Ir(CO)⁻ + Br, so the main value is unsure.", "The doublet of IrBr⁻ lies too close to its quartet to be sure of its spin."]}, "run_times": ["search over shapes, conformers and spins, with the learned potential OrbMol-v2, 2 runs (3 to 4 atoms): 11 to 22 s each on 4 vCPUs (AMD EPYC, Intel Xeon).", "ωB97X-D3(BJ) relaxations of a neutral species, with its vibrations, and its single points in four functionals and with spin–orbit coupling, and its ions at that structure, its Hartree–Fock orbitals and its dipole in small fields, in PySCF, 5 runs (1 to 4 atoms): 18 to 1,871 s each on 4 vCPUs (AMD EPYC).", "CCSD(T) in a quadruple-zeta basis, in PySCF, 6 runs (4 atoms): 327 to 524 s each on 16 vCPUs (AMD EPYC, Intel Xeon).", "search over the ions' shapes, conformers and spins, with the learned potential OrbMol-v2, 2 runs (3 to 4 atoms): 16 to 21 s each on 4 vCPUs (AMD EPYC).", "ωB97X-D3(BJ) relaxations of a cation, with its vibrations, and its single points in four functionals and with spin–orbit coupling, in PySCF, 5 runs (1 to 4 atoms): 17 to 790 s each on 4 vCPUs (AMD EPYC).", "ωB97X-D3(BJ) relaxations of an anion, with its vibrations, and its single points in four functionals and with spin–orbit coupling, in PySCF, 4 runs (1 to 4 atoms): 22 to 1,245 s each on 4 vCPUs (AMD EPYC).", "CCSD(T) in a quadruple-zeta basis, in PySCF, 9 runs (2 to 3 atoms): 80 to 265 s each on 8 vCPUs (AMD EPYC, Intel Xeon).", "CCSD(T) in a quadruple-zeta basis, in PySCF, 5 runs (1 to 2 atoms): 7 to 16 s each on 4 vCPUs (AMD EPYC).", "ωB97X-D3(BJ) relaxations of an anion, in PySCF (2 atoms): 14 s on 4 vCPUs (AMD EPYC)."]}